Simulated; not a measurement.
{"formula": "VCr4Mn5", "space_group": "P4/mmm", "property": "magnetic moments under pressure", "method": {"name": "r²SCAN, from cells of slightly less and more volume with the shape and atoms relaxed, at 0 K", "program": "dft", "known_error": "In our tests of r²SCAN on three strongly magnetic metals, the net moment's fall with pressure was within 12% of the measured one in two of them, but three times too small in YFe₂, and in 29 crystals whose d ln m/d ln V was 1 or more, another meta-GGA found no magnetic order in half, and typically differed by a factor of two in the rest."}, "notes": ["r²SCAN can give V, Cr or Mn moments that are too large, or that the real metal lacks, and may then make it far too soft. In one test, on ten metals in which a third or more of the atoms were of those elements and had at least 1 μB, three bulk moduli were 24 to 43% below the measured ones, and the rest within 18%.", "The remaining notes are on the crystal's structure and ground state.", "r²SCAN puts the magnetic metals Cr, Fe and Co too low in energy beside many of their compounds, so one that has been made can seem unstable, most of all where that element is among its competing phases.", "r²SCAN can give a metal moments that are too large, or that the real one lacks, and can choose the wrong order.", "r²SCAN's large moments on Cr or Mn made several metals' volumes over 5% too large in our tests."], "values": {"log_moment_slope_with_log_volume": 0.94, "hydrostatic_bulk_modulus_GPa": 88.7}, "structure": {"cell": {"a": 3.043, "c": 15.121}, "sites": [["V", "1a", 0, 0, 0], ["Cr", "2g", 0, 0, 0.1993], ["Cr", "2g", 0, 0, 0.3996], ["Mn", "1d", 0.5, 0.5, 0.5], ["Mn", "2h", 0.5, 0.5, 0.0972], ["Mn", "2h", 0.5, 0.5, 0.2986]], "relaxed_in": "r²SCAN", "starting_structure": "a calculated one from the Alexandria database"}, "ground_state": {"method": "r²SCAN", "program": "dft", "energy_above_hull_meV_per_atom": 7, "magnetic_order": "ferrimagnetic"}, "notes_on_the_results": {"notes": ["With 2% less and more volume (steps of 0.02 in ln V), and the shape and atoms relaxed, in the same magnetic order, the pressure changes by +1.83 and −1.72 GPa, which is a bulk modulus of 88.7 GPa. Each 1% of volume changes a by 0.35% and c by 0.30%.", "The integral of the spin density's size, which is 3.39 μB per atom, changes by −1.93% when squeezed and by +1.81% when stretched, so d ln m/d ln V is 0.94. The net moment changes by +0.103 and −0.105 μB per formula unit."]}, "run_times": {"this_property": ["r²SCAN relaxation in a fixed cell, 7 runs (10 atoms, 676 k-points, spin-polarised): from 12 s (1 step) to 49 s (4 steps) on 16 vCPUs, summing to 2.5 min."]}}